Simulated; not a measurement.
{"film": "amorphous In–Ga oxide (In:Ga = 1:2)", "defect": "an oxygen vacancy", "method": "Plane-wave PAW DFT in VASP 6.6.1, with the potentials In_d, Ga_d_GW, Zn, O and H, at 450 eV, in a periodic amorphous cell of about 72 metal atoms, made self-consistent at the one k-point (¼, ¼, ¼). Each run begins with a rough one in PBEsol, which in a charged cell gives a BRMIX warning, as it starts from neutral atoms. Every run is a single point at a structure that r²SCAN relaxed in our DFT code, in a cell that a learned potential had quenched. A defect's structure is a minimum from a search about one site. It needn't be the lowest there, nor its charge the stable one. The cell has one defect for about 100 O, and a uniform background cancels any charge. Its O are matched to the perfect film's by the least movement, which also names any vacant site, and a distance from the defect is from the nearest of that site and its H. r²SCAN and LAK are meta-GGAs, and HSE06 is a screened hybrid. A quadrupole coupling, as NMR sees it, is C_Q = eQV_zz/h, where V_zz is the largest principal value in size of the electric field gradient at the nucleus, with the atoms at rest and no spin. η is that tensor's asymmetry, from 0 to 1, and near 1 the sign of C_Q means little. Q is 2.85783 for ²H, −25.58 for ¹⁷O, 772 for ¹¹⁵In, 107 for ⁷¹Ga and 122 for ⁶⁷Zn, in mb (Pyykkö, Mol. Phys. 116, 1328, 2018), the last good to 8%. The cores are frozen, so their polarisation is left out. The atoms described are any H, any hydroxyl's O, the nearest metal to any H on metal and, where electrons are trapped, the nearby metal or pair of metals whose spheres gain most s electrons in r²SCAN. Beside an H, those must also match the metals that hold the electrons in our DFT code. If that leaves no O or no metal, the most changed one is added, which is that within 4 Å whose 1s level the defect moves most, up or down. In, Ga and Zn count as bonded to O within 2.65, 2.35 and 2.5 Å, and to H within 2.45, 2.2 and 2.25, and H to O within 1.3.", "film's_making": "The film is modelled by 8 cubic, periodic and stoichiometric cells of 180 atoms, with no surface and no hydrogen of their own. A learned potential cooled each from a melt, at 10 K/ps from 1,900 to 700 K, at no pressure. r²SCAN relaxed the cells to zero pressure, though a cube keeps a shear stress of about 1 GPa, and aged them: it put a vacancy (neutral, and +2) or a proton at each O, or a hydride beside each metal atom, relaxed, undid that and relaxed again, and kept any form that was over 0.04 eV lower with no O–O or metal–metal bond. A wider search can still find lower ones. A sputtered or ALD film isn't made so, and its structure may differ.", "known_errors": "Against PySCF's r²SCAN with all electrons in 11 small molecules, the gradients at In, Ga and Zn were on average 10 to 12% too small with the usual potentials, and 2 to 4% with semicore ones, which free the next s and p shells. With either they were about 4% too small at O, and 3% too large at H. In four cells of amorphous InGaZnO₄, semicore potentials raised In's by 10%, Ga's by 9% and Zn's by 4%. No value here is corrected for that. In five defects' cells with the usual potentials, a cutoff of 600 eV or four k-points moved an element's in r²SCAN by under 1% on average. No larger cell was tried, and no second code has repeated a film.", "lab_check": "Against seven measured couplings of Zn, Ga and O in crystalline oxides and hydroxides, r²SCAN's median miss was 20%, which misses our bar of 15%, LAK's 20% and HSE06's 18%. r²SCAN's were 20 to 26% too small at three Ga, 43% at the one Zn, and up to 17% too large at three O. With semicore potentials, which we tried afterwards, its median miss was 18%. We found none at In or H, or in a film.", "series": "Quadrupole couplings: oxygen vacancies in amorphous In–Ga oxide (In:Ga = 1:2)", "cell": {"name": "cell 1, site 135, from a later search", "atoms_with_no_defect": "In24 Ga48 O108", "side_Å": 13.02, "film's_density_g/cm³": 5.82}, "charge": "+2", "metals_about_the_vacant_site_in_the_perfect_film": "InGa2", "atoms_within_4_Å_of_the_defect_or_described_below,_by_their_numbers_in_this_cell,_xyz_in_Å": "the vacant site: 0.00 0.00 0.00; O 142: 0.29 0.59 1.69; Ga 51: 0.72 0.43 -1.90; O 123: -0.83 -0.58 -1.83; In 18: 1.77 -0.72 0.97; Ga 41: -1.46 1.01 1.35; O 152: 2.05 0.58 -0.68; Ga 64: -0.82 -2.29 -0.96; O 134: 0.59 -2.61 0.25; O 101: -2.84 0.40 0.31; O 92: -2.01 -2.29 0.52; O 93: -1.12 2.76 1.10; O 104: 0.69 -1.63 2.84; Ga 43: -0.11 -0.08 3.43; O 116: 0.73 1.98 -2.87; O 121: 3.06 -1.97 -0.38; O 73: -1.89 0.40 3.11; O 158: 1.89 -0.55 -3.12; O 96: 0.68 -2.89 -2.29; Ga 67: -3.56 -1.32 0.69; In 7: -0.53 -3.30 1.98; In 16: -2.62 0.08 -2.93; O 172: 3.11 -0.07 2.46", "nuclei": [{"nucleus": "¹⁷O of atom 134", "is": "the most changed O within 4 Å", "neighbours_(and_how_many_O_each_metal_has)": "Ga at 1.88 Å (5 O), Ga at 2.01 Å (6 O), In at 2.17 Å (6 O), In at 2.34 Å (6 O)", "from_the_defect_Å": 2.69, "in_the_perfect_film": "Ga at 1.85 Å (5 O), Ga at 1.91 Å (6 O), In at 2.07 Å (6 O)", "moved_from_there_Å": 0.4, "in_the_perfect_film_in_r²SCAN": {"C_Q_MHz": 4.59, "η": 0.2}, "C_Q_MHz": {"r²SCAN": 0.49, "LAK": 0.58, "HSE06": 0.4}, "η": {"r²SCAN": 0.47, "LAK": 0.38, "HSE06": 0.73}}, {"nucleus": "⁷¹Ga of atom 43", "is": "the most changed metal within 4 Å", "neighbours": "O at 1.81, 1.84, 1.86 and 1.90 Å; nearest metal Ga at 2.70 Å", "from_the_defect_Å": 3.43, "in_the_perfect_film": "O at 1.81, 1.85, 1.86 and 1.88 Å; nearest metal Ga at 2.89 Å", "moved_from_there_Å": 0.35, "in_the_perfect_film_in_r²SCAN": {"C_Q_MHz": -12.7, "η": 0.59}, "C_Q_MHz": {"r²SCAN": 29.2, "LAK": 29.2, "HSE06": 30.0}, "η": {"r²SCAN": 0.29, "LAK": 0.29, "HSE06": 0.3}}], "other_atoms_within_4_Å": {"columns": "the atom (and its neighbours), its distance from the defect in Å, C_Q in MHz in the perfect film in r²SCAN, the same here in r²SCAN, LAK and HSE06, and η here in r²SCAN", "rows": ["O 142 (InGa2, was In2Ga2) 1.82 -1.88 4.50 4.31 4.60 0.15", "Ga 51 (4 O, was 5 O) 2.08 14.9 22.0 22.3 23.2 0.40", "O 123 (InGa2, was InGa3) 2.09 3.67 5.69 5.35 5.87 0.38", "In 18 (6 O) 2.15 -328 -118 -116 -125 0.74", "Ga 41 (4 O) 2.23 15.7 26.6 26.7 27.5 0.34", "O 152 (In2Ga, was In3Ga) 2.24 1.29 3.80 3.59 3.89 0.64", "Ga 64 (5 O) 2.62 -14.6 -5.9 -5.9 -6.1 0.97", "O 101 (Ga3) 2.88 3.61 4.37 4.09 4.51 0.47", "O 92 (InGa2) 3.09 5.24 4.92 4.61 5.14 0.59", "O 93 (InGa2) 3.17 4.56 4.45 4.01 4.68 0.51", "O 104 (In2Ga2) 3.35 -2.74 -3.69 -3.60 -3.73 0.68", "O 116 (In2Ga2) 3.56 3.07 3.30 3.17 3.33 0.47", "O 121 (In2Ga2) 3.65 1.50 -1.45 -1.35 -1.51 0.96", "O 73 (Ga3) 3.66 6.45 5.66 5.34 5.85 0.45", "O 158 (In2Ga2) 3.69 1.18 -1.54 -1.48 -1.57 0.95", "O 96 (InGa3) 3.75 2.63 -2.53 -2.46 -2.59 0.77", "Ga 67 (4 O) 3.86 -17.1 21.6 21.8 22.6 0.51", "In 7 (6 O) 3.88 239 105 102 110 0.74", "In 16 (5 O) 3.93 211 -232 -229 -243 0.62", "O 172 (In2Ga) 3.97 4.61 5.33 4.94 5.61 0.28"]}, "run_times": ["r²SCAN ground state, with core levels and field gradients, in VASP, 2 runs (179 to 180 atoms): 471 to 533 s each on 16 vCPUs (AMD EPYC, Intel Xeon).", "LAK ground state, with core levels and field gradients, in VASP (179 atoms): 932 s on 16 vCPUs (AMD EPYC).", "HSE06 ground state, with core levels and field gradients, in VASP (179 atoms): 3,181 s on 16 vCPUs (Intel Xeon)."]}